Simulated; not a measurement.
{"property": "capture of carriers at a defect's level", "host": "rock-salt MgO", "formula": "MgO", "space_group": "Fm-3m", "defect": "Ga on a site of Mg", "symbol": "Ga_Mg", "level": "(0/-1)", "series": ["Capture at the levels of Ga_Mg in rock-salt MgO", "Capture at the (0/-1) level of Ga_Mg in rock-salt MgO, alone and with a neighbouring defect", "Capture at the (0/-1) level of defects on a site of Mg in rock-salt MgO", "Capture at the (0/-1) level of Ga on a cation's site, in several hosts"], "method": "Every value is calculated by DFT, and not measured, in our plane-wave PAW DFT code. Each is under its method's name: the screened hybrid HSE06; DD-r²SCAN, which is r²SCAN with a share of 1/ε∞ = 0.333 of unscreened exact exchange; the middle-range hybrid HISS; or plain r²SCAN, whose gap is too narrow. The cell has 160 sites, on r²SCAN's lattice, with one mean-value k-point and smooth cutoffs centred on 510 eV (HSE06 and HISS) and 540 eV (DD-r²SCAN and r²SCAN). Each charge's start came from a search of many sites, shapes and spins in r²SCAN and HSE06, on an earlier build. HSE06 relaxed those starts. To find two states that a downhill path joins, one charge's structure is then given the other charge and relaxed. Each method relaxed both states at those spins, and followed each along the line through the minima, with closed shells kept unpolarised. Lower electronic states were searched for at both minima's structures, and not at the other points. The points take a looser SCF tolerance than the default, which moved a test's energy by under 0.2 meV. Where the carrier leaves its orbital on the defect, the difference of the two curves is extended as a straight line. Levels have Kumagai and Oba's correction (Phys. Rev. B 89, 195205), and count from that method's own band edges. The ions beyond the cell are added, as a second vibration that a point charge displaces, to the relaxation energies, Huang–Rhys factors, light, barriers and cross-sections. Cross-sections follow Alkauskas, Yan and Van de Walle (Phys. Rev. B 90, 075202), on each method's anharmonic curves. All take HSE06's electron–phonon coupling with the bands within 26 meV of the edge, uncorrected for the cell's charge, and a point charge's Sommerfeld factor at HSE06's harmonic mean mass. That analysis is by our own code. There is no spin–orbit coupling, dispersion term, vibrational entropy or narrowing of the gap by vibrations.", "lab_check": {"result": "This kind missed most of the marks that were set before it was compared with measurements. Only its levels passed. The figures are HSE06's, mostly for Si, Ge and GaN, and no gate oxide or silicon nitride was checked.", "levels": "Passed in HSE06 and DD-r²SCAN, and missed in the other two. 55 of 57 were found, and missed by 0.13 eV on average (10% of the gap), and by up to 0.67. DD-r²SCAN's missed by 0.13, HISS's by 0.18 and r²SCAN's by 0.28. Differences within a host missed by 0.14 eV, which is 90% of their mean size, though those over 0.2 eV had the right sign in 93% of pairs. The only three in oxides (Ga₂O₃ and ZnO) were all about 0.4 eV too shallow (34 to 71% of their depth). HSE06's gaps of GaN and AlN are 8% too narrow, and the other hybrids' 5 to 16% too wide. Oxides' gaps may be further off.", "relaxation_energies": "Missed. 20 were too large by 0.17 eV on average (53% of the measured mean), as an offset and not a factor, and the other hybrids' were larger still. In GaN about 0.07 eV of that comes from how the measured ones are defined. Changes within a host were good to 28%, and those over 0.1 eV had the right sign in 96% of pairs. Ten phonon energies were 37% too low, largely as they leave out the ions beyond the cell.", "light": "Missed. All 16 energies were too low, by 0.45 eV on average (17%; DD-r²SCAN's missed by 12% and HISS's by 11%) and by up to 1.3 in ZnO, though changes over 0.2 eV within a host all had the right sign. Ten widths in GaN were within 11% on average, but their order was unreliable.", "cross_sections": "Missed badly. 30 of 44 got a value. The 16 that release under three times their relaxation energy were off by a median factor of 10, and by up to 10⁵. The other 14 were off by a median factor of about 6,000, and by up to 10¹⁰ or more, nearly all too low, as were all 7 at attractive centres.", "barriers": "Missed. The cross-sections' own had a value for only 11, which missed by 0.02 eV on average, or as much as their size. Of the 16 classical barriers on the curves, 8 were under 0.1 eV, and the rest were 0.12 to 2.3 eV. So a high barrier or a small cross-section here doesn't show that the real capture is slow."}, "known_error": "A random sample, of 69 levels of 25 defects, was repeated in HSE06 in a cell about twice as large, at one k-point. In gaps over 2 eV the levels moved by 0.3% of the gap on average, the relaxation energies by 1.5% of their mean and the barriers by 5% of theirs. In narrower gaps those were 1.3%, 7% and 27%, the last mostly in a few cases. Cross-sections typically moved under twofold, but at worst by over 10⁵ (in Ge). By the later, fuller set of those repeats, about one in nine distances between the minima, and one in seven Huang–Rhys factors, moved by 10% or more. Searching 26 crossings in all coordinates changed their barriers by about 20% of their mean, and lowered 5 by over 0.1 eV. In a small cell, VASP's HSE06 repeated 172 sums of the two relaxation energies to 0.3% of their mean in the wider gaps, and to 0.5% in the narrower. In one more it ended in another electronic state, and was 55% higher. A barrier that rests on an extended curve is rough. Searching 61 defects again, with three times the random moves, found a lower state at 7 of their 183 stable charges (4%).", "definitions": "Q is the mass-weighted distance along the straight line from the higher charge's minimum (x = 0) to the lower's (x = 1). A charge's relaxation energy is its energy at the other's structure above its own minimum. Its phonon energy is from the cell's curvature along Q about that minimum, and its Huang–Rhys factor counts the phonons in its relaxation. A barrier on the curves is the least classical energy at which the two states meet, with the carrier at its band's edge. Tunnelling or a crossing off the line can make a real activation energy far lower, and a repulsive centre's field adds to it. Marcus's is (released − λ)²/4λ, for the mean relaxation energy λ, where the two are within twofold. A capture is inverted if it releases more than the final charge's relaxation energy. Light's energies are vertical ones, between the level and that band's edge. They're given where they lie in the gap and both charges keep the carrier on the defect, and don't show that it glows. A width is at half height, for a Gaussian. It takes one vibration along the line for all those in the cell, and so is narrower than they would give wherever soft and stiff ones both take part. A cross-section is for direct capture by many phonons alone, into one final structure, and is the coefficient over √(3kT/m), with the density-of-states mass. It leaves out capture through excited or hydrogen-like states, other vibrations, Auger capture and light, so a real one can be far larger. The carrier is taken to be in its band, though many oxides trap holes by themselves. A host's atom between the sites, with an empty site beside it, has sometimes just swung aside by about 1 Å, with its bonds whole. A small v is a vacancy.", "notes_with_values_in_HSE06_unless_they_name_another_method": ["Some of these results are doubtful; see the notes after them."], "band_gap_eV": {"HSE06": 6.54, "DD-r²SCAN": 8.62, "HISS": 7.81, "r²SCAN": 5.69}, "level_above_valence_band_eV": {"HSE06": 5.45, "DD-r²SCAN": 6.76, "HISS": 6.19, "r²SCAN": 4.72}, "distance_between_the_minima_u½Å": {"HSE06": 1.47, "DD-r²SCAN": 1.51, "HISS": 1.5, "r²SCAN": 1.46}, "longest_move_of_an_atom_Å": {"HSE06": 0.13, "DD-r²SCAN": 0.14, "HISS": 0.13, "r²SCAN": 0.13}, "part_of_each_relaxation_energy_from_ions_beyond_the_cell_eV": 0.42, "states": [{"charge": 0, "net_spin_μB": 1, "structure_in_HSE06": "One Ga lies on a 6-fold site of Mg, with 6 O at 2.18 Å.", "relaxation_energy_eV": {"HSE06": 1.44, "DD-r²SCAN": 1.57, "HISS": 1.59, "r²SCAN": 1.41}, "phonon_energy_meV": {"HSE06": 61, "DD-r²SCAN": 64, "HISS": 65, "r²SCAN": 60}, "Huang_Rhys_factor": {"HSE06": 21.0, "DD-r²SCAN": 23.0, "HISS": 23.0, "r²SCAN": 21.0}}, {"charge": -1, "net_spin_μB": 0, "structure_in_HSE06": "One Ga lies on a 6-fold site of Mg, with 6 O at 2.31 Å and 6 Mg at 2.97 Å. Only an atom's twelve nearest neighbours are counted, and others may be as near as the last.", "relaxation_energy_eV": {"HSE06": 1.32, "DD-r²SCAN": 1.53, "HISS": 1.57, "r²SCAN": 1.25}, "phonon_energy_meV": {"HSE06": 65, "DD-r²SCAN": 68, "HISS": 69, "r²SCAN": 64}, "Huang_Rhys_factor": {"HSE06": 18.0, "DD-r²SCAN": 21.0, "HISS": 21.0, "r²SCAN": 18.0}}], "electron_capture": {"reaction": "Ga_Mg(0) + e⁻ → Ga_Mg(-1)", "centre": "neutral", "energy_released_eV": {"HSE06": 1.09, "DD-r²SCAN": 1.87, "HISS": 1.62, "r²SCAN": 0.97}, "barrier_rests_on_an_extended_curve_in": "DD-r²SCAN", "barrier_on_the_curves_eV": {"HSE06": 0.01, "DD-r²SCAN": 0.02, "HISS": 0.0, "r²SCAN": 0.02}, "Marcus's_barrier_eV": {"HSE06": 0.01, "DD-r²SCAN": 0.02, "HISS": 0.0, "r²SCAN": 0.02}, "emitted_light_eV": {"DD-r²SCAN": 0.34}, "absorbed_light_that_frees_the_carrier_eV": {"HSE06": 2.53, "DD-r²SCAN": 3.44, "HISS": 3.21, "r²SCAN": 2.38}, "doubts_on_the_cross_section": "A value over 1.2e-13 cm² passes what s-wave scattering allows at 300 K, so it only shows that the capture is very fast.", "direct_multiphonon_cross_section_at_300_K_cm²": {"HSE06": 1.6e-13, "DD-r²SCAN": 1.5e-13, "HISS": 2.2e-13, "r²SCAN": 1.3e-13}, "its_range_among_the_hybrids_in_decades": 0.2, "in_HSE06": {"coupling_eV_per_u½Å": 0.33, "coupling_taken_at": "Ga_Mg(-1)", "Sommerfeld_factor_at_300_K": 1.0, "coefficient_at_300_K_cm³_per_s": 3.1e-06, "cross_section_cm²": {"150 K": 2.4e-13, "450 K": 1.2e-13}, "its_activation_energy_near_300_K_eV": -0.02}}, "hole_capture": {"reaction": "Ga_Mg(-1) + h⁺ → Ga_Mg(0)", "centre": "attractive", "energy_released_eV": {"HSE06": 5.45, "DD-r²SCAN": 6.76, "HISS": 6.19, "r²SCAN": 4.72}, "barrier_on_the_curves_eV": {"HSE06": "over 2.5", "DD-r²SCAN": "over 2.5", "HISS": "over 2.5"}, "Marcus's_barrier_eV": {"HSE06": "over 2.5", "DD-r²SCAN": "over 2.5", "HISS": "over 2.5", "r²SCAN": 2.16}, "emitted_light_eV": {"HSE06": 4.01, "DD-r²SCAN": 5.18, "HISS": 4.6, "r²SCAN": 3.31}, "its_width_at_0_K_eV": {"HSE06": 0.75, "DD-r²SCAN": 0.78, "HISS": 0.78, "r²SCAN": 0.74}, "absorbed_light_that_frees_the_carrier_eV": {"DD-r²SCAN": 8.28, "HISS": 7.76}, "doubts_on_the_cross_section": "In HSE06 the capture releases over three times its relaxation energy, where one vibration gives far too little, and other routes usually take over. The coupling along the line is very weak, as it is where symmetry forbids it, so other vibrations, or a band just past the edge, may carry the capture. An attractive centre often captures much faster through its hydrogen-like states.", "direct_multiphonon_cross_section_at_300_K_cm²": {"HSE06": "under 1e-24", "DD-r²SCAN": "under 1e-24", "HISS": "under 1e-24", "r²SCAN": "under 1e-24"}, "in_HSE06": {"coupling_eV_per_u½Å": 0.0003, "coupling_taken_at": "Ga_Mg(0)", "Sommerfeld_factor_at_300_K": 15.0}}, "agreement_between_methods": {"the_level_lies": {"in the gap's upper half": "HSE06, DD-r²SCAN, HISS and r²SCAN"}, "the_lower_barrier_on_the_curves_is": {"the electron's": "HSE06, DD-r²SCAN, HISS and r²SCAN"}, "the_electron's_capture_is": {"not inverted": "HSE06 and r²SCAN", "inverted": "DD-r²SCAN and HISS"}, "the_hole's_capture_is": {"inverted": "HSE06, DD-r²SCAN, HISS and r²SCAN"}, "range_of_λ_among_the_hybrids_as_percent_of_its_mean": 13}, "atoms_in_HSE06": {"orbital_that_takes_the_carrier": "By Löwdin's projections at x = 0.5 and one k-point, which can make like atoms differ, it has 45% on Ga1 (mostly s), 6% on O6 (mostly p), 6% on O1 (mostly p), 6% on O5 (mostly p), 6% on O4 (mostly p) and 6% on O3 (mostly p), and 2% on the half of the atoms that is furthest from the defect.", "bonds_and_near_distances_that_change_most_Å_from_0_to_-1": ["O2–Ga1 2.178 → 2.310", "O1–Ga1 2.177 → 2.308", "O4–Ga1 2.179 → 2.309", "O3–Ga1 2.179 → 2.309", "O5–Ga1 2.181 → 2.311", "O6–Ga1 2.182 → 2.311"], "columns": "atom | place at x = 0, in Å from the defect's middle | move to x = 1, in Å | moments at x = 0 and 1, in μB | Bader charges likewise", "nearest_atoms": ["Ga1 | 0.00 0.00 0.00 | 0.00 0.00 0.00 | 0.35 0.00 | 1.38 0.77", "O1 | 0.00 0.00 -2.18 | 0.00 0.00 -0.13 | 0.08 0.00 | -1.67 -1.71", "O2 | 0.00 2.18 0.00 | 0.00 0.13 0.00 | 0.08 0.00 | -1.67 -1.71", "O3 | -2.18 0.00 0.00 | -0.13 0.00 0.00 | 0.08 0.00 | -1.67 -1.71", "O4 | 2.18 0.00 0.00 | 0.13 0.00 0.00 | 0.08 0.00 | -1.67 -1.71", "O5 | 0.00 -2.18 0.00 | 0.00 -0.13 0.00 | 0.08 0.00 | -1.67 -1.71", "O6 | 0.00 0.00 2.18 | 0.00 0.00 0.13 | 0.08 0.00 | -1.67 -1.71"]}, "curves_in_HSE06": {"columns": "x | Q in u½Å | the cell's energy in eV above its own minimum, of Ga_Mg(0) | of Ga_Mg(-1). Brackets mark a point that the curve leaves out, as one charge's electrons are changing their state there or before it, and a dash one that wasn't obtained.", "points": ["-2.27 | -3.33 | (2.694) | –", "-1.94 | -2.85 | (1.745) | (3.312)", "-0.84 | -1.24 | 0.480 | (1.927)", "-0.37 | -0.55 | 0.124 | (1.423)", "0.00 | 0.00 | 0.000 | 0.898", "0.25 | 0.37 | 0.062 | 0.548", "0.50 | 0.73 | 0.251 | 0.258", "0.75 | 1.10 | 0.571 | 0.067", "1.00 | 1.47 | 1.022 | 0.000", "1.36 | 2.00 | 1.913 | 0.151", "1.72 | 2.53 | 3.064 | 0.607", "2.09 | 3.07 | 4.524 | 1.405", "2.48 | 3.64 | 6.353 | 2.606"]}, "host_crystal": {"primitive_cell_Å": ["2.1019 -2.1019 0.0000", "-2.1019 0.0000 -2.1019", "2.1019 2.1019 0.0000"], "supercell_matrix": [[1, 4, 5], [-1, -2, 3], [3, -2, -1]], "nearest_image_Å": 12.6, "means_over_directions_in_r²SCAN": {"optical_permittivity": 3.01, "static_permittivity": 9.8, "mean_longitudinal_optical_phonon_meV": 89}, "masses_of_one_band_and_valley_in_HSE06": {"electron": {"density_of_states": 0.36, "harmonic_mean": 0.36}, "hole": {"density_of_states": 2.3, "harmonic_mean": 0.86}}}, "notes_on_the_results": {"notes_with_values_in_HSE06_unless_they_name_another_method": ["Ga_Mg(0) is never the lowest charge (a negative U), by at least 0.24 eV: +1 and -1 are equal at 5.69 eV from the valence band's edge."]}, "run_times": ["HSE06 relaxation and search for lower electronic states in our DFT code, 3 runs (160 atoms): 18 to 23 s each on one H100.", "HSE06 in our DFT code: both charges' relaxations, the points of both curves, and the searches for lower electronic states (160 atoms): 141 s on one H100.", "HSE06 relaxation of the perfect supercell, and band edges in the primitive cell, in our DFT code (160 atoms): 14 s on one H200.", "HSE06 electron–phonon couplings with the band edges in our DFT code (160 atoms): 108 s on one H100.", "DD-r²SCAN in our DFT code: both charges' relaxations, the points of both curves, and the searches for lower electronic states (160 atoms): 191 s on one H100.", "DD-r²SCAN relaxation of the perfect supercell, and band edges in the primitive cell, in our DFT code (160 atoms): 20 s on one H200.", "HISS in our DFT code: both charges' relaxations, the points of both curves, and the searches for lower electronic states (160 atoms): 238 s on one H100.", "HISS relaxation of the perfect supercell, and band edges in the primitive cell, in our DFT code (160 atoms): 35 s on one H200.", "r²SCAN in our DFT code: both charges' relaxations, the points of both curves, and the searches for lower electronic states (160 atoms): 635 s on 32 vCPUs (AMD EPYC 9755).", "r²SCAN relaxation of the perfect supercell, and band edges in the primitive cell, in our DFT code (160 atoms): 13 s on 32 vCPUs (AMD EPYC)."]}